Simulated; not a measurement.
{"formula": "PtIn6Ge2O9", "space_group": "Fm-3m", "property": "band gap", "method": {"name": "HSE06, without phonons or spin–orbit coupling, but for the values that name the coupling", "program": "dft", "known_error": "We have no test on such crystals, and in our tests on nine compounds of Pd, Pt or Ir without moments, none an oxide, fluoride or chloride, HSE06 missed the measured gap by 0.3 eV on average, either way."}, "notes": ["If this gap lies between the filled and the empty d levels of Pt, excitations within that shell can absorb light far below it.", "HSE06's band edges were sought on its k-mesh, at points where the ground state's bands lie at or near their edges, and where its own levels pointed to a narrower gap. So a place that symmetry doesn't fix is usually taken from those bands, and is only rough.", "The change that spin–orbit coupling makes to the gap is from HSE06 made self-consistent with it.", "Coordinates of k are in the reciprocal axes of the conventional cell."], "structure": {"cell": {"a": 10.1}, "sites": [["Pt", "4a", 0, 0, 0], ["In", "24e", 0.2615, 0, 0], ["Ge", "8c", 0.25, 0.25, 0.25], ["O", "4b", 0.5, 0.5, 0.5], ["O", "32f", 0.3504, 0.3504, 0.3504]], "relaxed_in": "r²SCAN", "starting_structure": "a measured one from the Crystallography Open Database"}, "values": {"band_gap_eV": 2.55, "gap_type": "indirect", "valence_top_at": "near k = (0.56, 0.56, 0.02)", "conduction_bottom_at": "X", "least_direct_gap_eV": 2.64, "least_direct_gap_at": "X", "band_gap_with_spin_orbit_eV": 2.48, "least_direct_gap_with_spin_orbit_eV": 2.57}, "ground_state": {"method": "r²SCAN", "program": "dft", "energy_above_hull_meV_per_atom": 0, "band_gap_eV": 2.02, "band_gap_with_spin_orbit_eV": 1.93, "magnetic_order": "none"}, "run_times": {"this_property": ["HSE06 single point with band energies, 2 runs (18 atoms): 16 s (16 k-points, bands at 2 k-points) and 70 s (4×4×4 k-mesh, bands at 1 k-point) on 16 vCPUs (AMD EPYC).", "HSE06+SOC single point with band energies (18 atoms, 16 k-points, bands at 2 k-points): 1.9 min on 32 vCPUs (Intel Xeon).", "Together these used 82 vCPU-minutes."]}}